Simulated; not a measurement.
{"material": "amorphous Ga₀.₇Ba₀.₃O₁.₃₅ on 4H-SiC", "family": "amorphous insulators on GaN and silicon carbide", "design": {"channel": "4H-SiC", "host": "Ga", "guest": "Ba", "share": 0.3, "nitrogen": 0}, "what": "one periodic stack of amorphous Ga₀.₇Ba₀.₃O₁.₃₅ and 4H-SiC(0001), with two interfaces", "formula": "Ba13Ga30C120H24O70Si120", "method": "Quenched from the melt with the learned potential PET-MAD, and partly relaxed in r²SCAN with the channel's inner planes held. The barriers use this stack's line-up, HSE06 edges for the channel, and dielectric-dependent PBE0 edges for the vibrating glass. The channel is two mirrored halves, whose backs are capped with hydrogen and face each other across a gap.", "check_against_measurements": {"summary": "Barriers for holes were compared with 18 photoemission values from three groups, mostly of simple oxides on GaN. A change of insulator within one group's values was 0.63 eV off, against 1.03 eV for predicting no change, but among the metal oxides alone it was hardly better than predicting no change. Barriers for electrons failed the same check (1.6 eV off, no better than no change), and oxynitrides, the interface's own dipole and the other properties are unchecked.", "properties": {"barrier for holes": {"bar": "missed, with an error in a change of 0.63 eV, where 0.5 was allowed and predicting no change gives 1.03", "least_change_taken_as_resolved": "0.65 eV"}}, "failed": {"barrier for electrons": "an error in a change of 1.63 eV, against a bar of 0.50 and 1.60 for predicting no change"}}, "known_limit": "Against 12 measured cases on GaN and SiC, ten of this method's conduction edges were within about 0.8 eV, as often high as low. MgO's was about 3 eV too low, and that of an oxide of Al and Ti 1.5 eV too high. So a change in the barrier for electrons between insulators was no better than predicting none.", "caveats": ["By our own rule, a cell is partly crystallised if its cations' strongest Bragg peak is over half a perfect crystal's. Glassy ones have 0.15 to 0.4 of it, and some lie between.", "The hybrid's gaps of these glasses can miss those of real films by about 2 eV either way. Silica's is 9.9 eV against a measured 8.9 (Afanas'ev and Stesmans, 2000), and MgO's barriers on GaN are 2.3 eV for holes and 0.1 for electrons, against a measured 1.2 and 2.8 (Supardan and colleagues, 2019)."], "quench_ps": 13.8, "partly_crystallised": false, "strongest_bragg_peak_of_the_cations": 0.166, "barriers_ev": {"electrons": -0.508, "holes": 2.436}, "r2scan_gap_at_one_k_point_ev": 2.16, "largest_force_left_ev_angstrom": 0.085, "structure_from_learned_potential": {"lattice_angstrom": [[9.228, 5.328, 0.0], [-9.228, 5.328, 0.0], [0.0, 0.0, 46.957]], "sites_fractional": [["Si", 0.9997, 0.5032, 0.5841], ["Si", 0.1679, 0.8342, 0.5834], ["Si", 0.0019, 0.0101, 0.5843], ["Si", 0.1705, 0.3411, 0.5811], ["Si", 0.3412, 0.6739, 0.5857], ["Si", 0.3324, 0.1687, 0.5845], ["Si", 0.4999, 0.5026, 0.583], ["Si", 0.6693, 0.8374, 0.5833], ["Si", 0.4989, 0.0033, 0.5842], ["Si", 0.6653, 0.3377, 0.5834], ["Si", 0.8303, 0.6666, 0.585], ["Si", 0.8306, 0.1696, 0.5816], ["C", 0.1698, 0.6684, 0.5712], ["C", 0.3323, 0.002, 0.5703], ["C", 0.1686, 0.1708, 0.5699], ["C", 0.3371, 0.5075, 0.57], ["C", 0.5027, 0.8389, 0.5705], ["C", 0.498, 0.3346, 0.5701], ["C", 0.6678, 0.6691, 0.5702], ["C", 0.8347, 0.0035, 0.5696], ["C", 0.6639, 0.1699, 0.5703], ["C", 0.8335, 0.5035, 0.5703], ["C", 0.999, 0.8367, 0.5725], ["C", 0.9997, 0.3373, 0.5696], ["Si", 0.1676, 0.6668, 0.5305], ["Si", 0.3332, 0.0003, 0.5302], ["Si", 0.167, 0.1669, 0.5299], ["Si", 0.3343, 0.5019, 0.5299], ["Si", 0.5001, 0.8341, 0.5303], ["Si", 0.4993, 0.3332, 0.5301], ["Si", 0.667, 0.6668, 0.5301], ["Si", 0.8337, 0.0003, 0.5298], ["Si", 0.6657, 0.167, 0.53], ["Si", 0.8333, 0.5008, 0.5302], ["Si", 0.9994, 0.8338, 0.5308], ["Si", 0.9998, 0.3343, 0.5297], ["C", 0.1667, 0.5, 0.5167], ["C", 0.3333, 0.8333, 0.5167], ["C", 0.1667, 1.0, 0.5167], ["C", 0.3333, 0.3333, 0.5167], ["C", 0.5, 0.6667, 0.5167], ["C", 0.5, 0.1667, 0.5167], ["C", 0.6667, 0.5, 0.5167], ["C", 0.8333, 0.8333, 0.5167], ["C", 0.6667, 1.0, 0.5167], ["C", 0.8333, 0.3333, 0.5167], ["C", 0.0, 0.6667, 0.5167], ["C", 0.0, 0.1667, 0.5167], ["Si", 0.1667, 0.5, 0.4764], ["Si", 0.3333, 0.8333, 0.4764], ["Si", 0.1667, 1.0, 0.4764], ["Si", 0.3333, 0.3333, 0.4764], ["Si", 0.5, 0.6667, 0.4764], ["Si", 0.5, 0.1667, 0.4764], ["Si", 0.6667, 0.5, 0.4764], ["Si", 0.8333, 0.8333, 0.4764], ["Si", 0.6667, 1.0, 0.4764], ["Si", 0.8333, 0.3333, 0.4764], ["Si", 0.0, 0.6667, 0.4764], ["Si", 0.0, 0.1667, 0.4764], ["C", 0.1667, 0.6667, 0.4629], ["C", 0.3333, 0.0, 0.4629], ["C", 0.1667, 0.1667, 0.4629], ["C", 0.3333, 0.5, 0.4629], ["C", 0.5, 0.8333, 0.4629], ["C", 0.5, 0.3333, 0.4629], ["C", 0.6667, 0.6667, 0.4629], ["C", 0.8333, 0.0, 0.4629], ["C", 0.6667, 0.1667, 0.4629], ["C", 0.8333, 0.5, 0.4629], ["C", 0.0, 0.8333, 0.4629], ["C", 0.0, 0.3333, 0.4629], ["Si", 0.1667, 0.6667, 0.4227], ["Si", 0.3333, 0.0, 0.4227], ["Si", 0.1667, 0.1667, 0.4227], ["Si", 0.3333, 0.5, 0.4227], ["Si", 0.5, 0.8333, 0.4227], ["Si", 0.5, 0.3333, 0.4227], ["Si", 0.6667, 0.6667, 0.4227], ["Si", 0.8333, 0.0, 0.4227], ["Si", 0.6667, 0.1667, 0.4227], ["Si", 0.8333, 0.5, 0.4227], ["Si", 0.0, 0.8333, 0.4227], ["Si", 0.0, 0.3333, 0.4227], ["C", 1.0, 0.5, 0.4095], ["C", 0.1667, 0.8333, 0.4095], ["C", 0.0, 0.0, 0.4095], ["C", 0.1667, 0.3333, 0.4095], ["C", 0.3333, 0.6667, 0.4095], ["C", 0.3333, 0.1667, 0.4095], ["C", 0.5, 0.5, 0.4095], ["C", 0.6667, 0.8333, 0.4095], ["C", 0.5, 1.0, 0.4095], ["C", 0.6667, 0.3333, 0.4095], ["C", 0.8333, 0.6667, 0.4095], ["C", 0.8333, 0.1667, 0.4095], ["Si", 1.0, 0.5, 0.3691], ["Si", 0.1667, 0.8333, 0.3691], ["Si", 0.0, 0.0, 0.3691], ["Si", 0.1667, 0.3333, 0.3691], ["Si", 0.3333, 0.6667, 0.3691], ["Si", 0.3333, 0.1667, 0.3691], ["Si", 0.5, 0.5, 0.3691], ["Si", 0.6667, 0.8333, 0.3691], ["Si", 0.5, 1.0, 0.3691], ["Si", 0.6667, 0.3333, 0.3691], ["Si", 0.8333, 0.6667, 0.3691], ["Si", 0.8333, 0.1667, 0.3691], ["C", 0.1667, 0.6667, 0.3557], ["C", 0.3333, 0.0, 0.3557], ["C", 0.1667, 0.1667, 0.3557], ["C", 0.3333, 0.5, 0.3557], ["C", 0.5, 0.8333, 0.3557], ["C", 0.5, 0.3333, 0.3557], ["C", 0.6667, 0.6667, 0.3557], ["C", 0.8333, 0.0, 0.3557], ["C", 0.6667, 0.1667, 0.3557], ["C", 0.8333, 0.5, 0.3557], ["C", 0.0, 0.8333, 0.3557], ["C", 0.0, 0.3333, 0.3557], ["H", 0.1667, 0.6667, 0.3329], ["H", 0.3333, 0.0, 0.3329], ["H", 0.1667, 0.1667, 0.3329], ["H", 0.3333, 0.5, 0.3329], ["H", 0.5, 0.8333, 0.3329], ["H", 0.5, 0.3333, 0.3329], ["H", 0.6667, 0.6667, 0.3329], ["H", 0.8333, 0.0, 0.3329], ["H", 0.6667, 0.1667, 0.3329], ["H", 0.8333, 0.5, 0.3329], ["H", 0.0, 0.8333, 0.3329], ["H", 0.0, 0.3333, 0.3329], ["Si", 0.0028, 0.5007, 0.0019], ["Si", 0.167, 0.8331, 0.0011], ["Si", 0.9994, 0.0021, 0.0001], ["Si", 0.167, 0.3336, 0.9993], ["Si", 0.3348, 0.6692, 0.0004], ["Si", 0.335, 0.1683, 0.0015], ["Si", 0.499, 0.5001, 0.001], ["Si", 0.6678, 0.8363, 0.0009], ["Si", 0.5001, 0.0017, 0.9982], ["Si", 0.671, 0.3393, 0.9987], ["Si", 0.8347, 0.6696, 0.0024], ["Si", 0.8294, 0.165, 0.9968], ["C", 0.1676, 0.6675, 0.0143], ["C", 0.3347, 0.0002, 0.0136], ["C", 0.1669, 0.1684, 0.0136], ["C", 0.3324, 0.5004, 0.0135], ["C", 0.5007, 0.8364, 0.0132], ["C", 0.5031, 0.3351, 0.0134], ["C", 0.6666, 0.6681, 0.0143], ["C", 0.834, 0.0037, 0.0129], ["C", 0.6668, 0.1694, 0.0117], ["C", 0.8359, 0.5022, 0.0139], ["C", 0.001, 0.8361, 0.014], ["C", 0.9978, 0.3303, 0.0124], ["Si", 0.167, 0.6669, 0.0541], ["Si", 0.3341, 0.9999, 0.0536], ["Si", 0.1664, 0.1672, 0.0536], ["Si", 0.3329, 0.4999, 0.0536], ["Si", 0.5, 0.8341, 0.0534], ["Si", 0.5008, 0.3335, 0.0536], ["Si", 0.6664, 0.667, 0.0541], ["Si", 0.8336, 0.0013, 0.0533], ["Si", 0.6668, 0.167, 0.0527], ["Si", 0.8335, 0.4999, 0.054], ["Si", 0.0003, 0.8342, 0.054], ["Si", 0.9991, 0.3318, 0.0532], ["C", 0.1667, 0.5, 0.0669], ["C", 0.3333, 0.8333, 0.0669], ["C", 0.1667, 1.0, 0.0669], ["C", 0.3333, 0.3333, 0.0669], ["C", 0.5, 0.6667, 0.0669], ["C", 0.5, 0.1667, 0.0669], ["C", 0.6667, 0.5, 0.0669], ["C", 0.8333, 0.8333, 0.0669], ["C", 0.6667, 1.0, 0.0669], ["C", 0.8333, 0.3333, 0.0669], ["C", 0.0, 0.6667, 0.0669], ["C", 0.0, 0.1667, 0.0669], ["Si", 0.1667, 0.5, 0.1072], ["Si", 0.3333, 0.8333, 0.1072], ["Si", 0.1667, 1.0, 0.1072], ["Si", 0.3333, 0.3333, 0.1072], ["Si", 0.5, 0.6667, 0.1072], ["Si", 0.5, 0.1667, 0.1072], ["Si", 0.6667, 0.5, 0.1072], ["Si", 0.8333, 0.8333, 0.1072], ["Si", 0.6667, 1.0, 0.1072], ["Si", 0.8333, 0.3333, 0.1072], ["Si", 0.0, 0.6667, 0.1072], ["Si", 0.0, 0.1667, 0.1072], ["C", 0.1667, 0.6667, 0.1207], ["C", 0.3333, 0.0, 0.1207], ["C", 0.1667, 0.1667, 0.1207], ["C", 0.3333, 0.5, 0.1207], ["C", 0.5, 0.8333, 0.1207], ["C", 0.5, 0.3333, 0.1207], ["C", 0.6667, 0.6667, 0.1207], ["C", 0.8333, 0.0, 0.1207], ["C", 0.6667, 0.1667, 0.1207], ["C", 0.8333, 0.5, 0.1207], ["C", 0.0, 0.8333, 0.1207], ["C", 0.0, 0.3333, 0.1207], ["Si", 0.1667, 0.6667, 0.1609], ["Si", 0.3333, 0.0, 0.1609], ["Si", 0.1667, 0.1667, 0.1609], ["Si", 0.3333, 0.5, 0.1609], ["Si", 0.5, 0.8333, 0.1609], ["Si", 0.5, 0.3333, 0.1609], ["Si", 0.6667, 0.6667, 0.1609], ["Si", 0.8333, 0.0, 0.1609], ["Si", 0.6667, 0.1667, 0.1609], ["Si", 0.8333, 0.5, 0.1609], ["Si", 0.0, 0.8333, 0.1609], ["Si", 0.0, 0.3333, 0.1609], ["C", 1.0, 0.5, 0.1742], ["C", 0.1667, 0.8333, 0.1742], ["C", 0.0, 0.0, 0.1742], ["C", 0.1667, 0.3333, 0.1742], ["C", 0.3333, 0.6667, 0.1742], ["C", 0.3333, 0.1667, 0.1742], ["C", 0.5, 0.5, 0.1742], ["C", 0.6667, 0.8333, 0.1742], ["C", 0.5, 1.0, 0.1742], ["C", 0.6667, 0.3333, 0.1742], ["C", 0.8333, 0.6667, 0.1742], ["C", 0.8333, 0.1667, 0.1742], ["Si", 1.0, 0.5, 0.2145], ["Si", 0.1667, 0.8333, 0.2145], ["Si", 0.0, 0.0, 0.2145], ["Si", 0.1667, 0.3333, 0.2145], ["Si", 0.3333, 0.6667, 0.2145], ["Si", 0.3333, 0.1667, 0.2145], ["Si", 0.5, 0.5, 0.2145], ["Si", 0.6667, 0.8333, 0.2145], ["Si", 0.5, 1.0, 0.2145], ["Si", 0.6667, 0.3333, 0.2145], ["Si", 0.8333, 0.6667, 0.2145], ["Si", 0.8333, 0.1667, 0.2145], ["C", 0.1667, 0.6667, 0.2279], ["C", 0.3333, 0.0, 0.2279], ["C", 0.1667, 0.1667, 0.2279], ["C", 0.3333, 0.5, 0.2279], ["C", 0.5, 0.8333, 0.2279], ["C", 0.5, 0.3333, 0.2279], ["C", 0.6667, 0.6667, 0.2279], ["C", 0.8333, 0.0, 0.2279], ["C", 0.6667, 0.1667, 0.2279], ["C", 0.8333, 0.5, 0.2279], ["C", 0.0, 0.8333, 0.2279], ["C", 0.0, 0.3333, 0.2279], ["H", 0.1667, 0.6667, 0.2507], ["H", 0.3333, 0.0, 0.2507], ["H", 0.1667, 0.1667, 0.2507], ["H", 0.3333, 0.5, 0.2507], ["H", 0.5, 0.8333, 0.2507], ["H", 0.5, 0.3333, 0.2507], ["H", 0.6667, 0.6667, 0.2507], ["H", 0.8333, 0.0, 0.2507], ["H", 0.6667, 0.1667, 0.2507], ["H", 0.8333, 0.5, 0.2507], ["H", 0.0, 0.8333, 0.2507], ["H", 0.0, 0.3333, 0.2507], ["Ga", 0.1763, 0.5032, 0.9481], ["Ga", 0.9029, 0.294, 0.8407], ["O", 0.3877, 0.814, 0.7092], ["O", 0.244, 0.9713, 0.7575], ["Ga", 0.8585, 0.5213, 0.9483], ["O", 0.5012, 0.4994, 0.6179], ["O", 0.8925, 0.4694, 0.6821], ["O", 0.4848, 0.5724, 0.7304], ["Ga", 0.169, 0.0004, 0.9513], ["Ga", 0.0018, 0.2068, 0.6313], ["Ga", 0.6721, 0.7909, 0.894], ["O", 0.2996, 0.6823, 0.8214], ["Ga", 0.8803, 0.5713, 0.7121], ["Ba", 0.7335, 0.4031, 0.795], ["Ga", 0.7883, 0.256, 0.736], ["O", 0.8161, 0.1534, 0.9615], ["O", 0.3352, 0.9892, 0.6751], ["O", 0.5827, 0.8202, 0.7883], ["Ga", 0.6486, 0.4933, 0.637], ["O", 0.2946, 0.6948, 0.7608], ["O", 0.0426, 0.779, 0.6697], ["O", 0.6732, 0.8332, 0.9663], ["O", 0.1406, 0.3117, 0.7706], ["O", 0.6989, 0.206, 0.8436], ["Ba", 0.7057, 0.2182, 0.6587], ["O", 0.5912, 0.4437, 0.6749], ["O", 0.6505, 0.6373, 0.915], ["O", 0.615, 0.9195, 0.9099], ["Ga", 0.662, 0.6718, 0.9517], ["O", 0.5005, 0.0003, 0.9632], ["Ga", 0.2874, 0.2172, 0.8459], ["O", 0.4635, 0.2655, 0.776], ["Ga", 0.3508, 0.0813, 0.7896], ["O", 0.6608, 0.3467, 0.6182], ["O", 0.1657, 0.3412, 0.9642], ["O", 0.214, 0.4823, 0.7106], ["O", 0.4892, 0.0045, 0.6193], ["O", 0.9945, 0.5065, 0.6188], ["O", 0.945, 0.6079, 0.9162], ["Ga", 0.5852, 0.9465, 0.7043], ["O", 0.7906, 0.1627, 0.7708], ["Ga", 0.214, 0.7969, 0.6891], ["Ba", 0.433, 0.4917, 0.7853], ["Ba", 0.8547, 0.86, 0.6587], ["O", 0.6272, 0.1309, 0.7154], ["O", 0.2064, 0.0273, 0.9146], ["O", 0.7848, 0.4279, 0.7402], ["Ga", 0.1054, 0.6355, 0.82], ["O", 0.8264, 0.6631, 0.9669], ["O", 0.2333, 0.0774, 0.8204], ["Ga", 0.6053, 0.6002, 0.6994], ["Ga", 0.3611, 0.6481, 0.7262], ["O", 0.1656, 0.8378, 0.9664], ["O", 0.0571, 0.7172, 0.7907], ["Ba", 0.6367, 0.9408, 0.84], ["O", 0.7194, 0.6128, 0.8185], ["O", 0.8344, 0.9131, 0.874], ["O", 0.9023, 0.9897, 0.7778], ["Ga", 0.9701, 0.1863, 0.7877], ["Ga", 0.9218, 0.5559, 0.8796], ["Ba", 0.3161, 0.4097, 0.6607], ["Ga", 0.327, 0.0003, 0.6367], ["O", 0.552, 0.6687, 0.8645], ["O", 0.957, 0.2967, 0.7197], ["O", 0.3271, 0.1566, 0.6196], ["O", 0.0073, 0.5034, 0.9663], ["O", 0.1831, 0.1907, 0.7143], ["Ga", 0.7046, 0.2759, 0.8794], ["Ga", 0.6539, 0.0631, 0.9373], ["O", 0.9414, 0.1574, 0.8267], ["O", 0.1749, 0.8316, 0.6189], ["O", 0.5437, 0.6721, 0.6704], ["O", 0.003, 0.0367, 0.6193], ["O", 0.2145, 0.2494, 0.8768], ["O", 0.0475, 0.6832, 0.854], ["Ga", 0.5246, 0.7925, 0.6432], ["O", 0.621, 0.1869, 0.9122], ["O", 0.5067, 0.5047, 0.9663], ["O", 0.8309, 0.1727, 0.6163], ["O", 0.2068, 0.5532, 0.9121], ["Ba", 0.9992, 0.9386, 0.7313], ["O", 0.691, 0.3643, 0.9637], ["Ga", 0.0469, 0.4378, 0.6871], ["O", 0.8184, 0.6539, 0.6209], ["Ba", 0.4567, 0.3143, 0.9232], ["O", 0.6269, 0.9517, 0.6667], ["O", 0.7107, 0.4576, 0.8734], ["O", 0.7046, 0.9102, 0.727], ["Ba", 0.2679, 0.5098, 0.8651], ["O", 0.3626, 0.6833, 0.6204], ["Ba", 0.4277, 0.2039, 0.7209], ["Ga", 0.6167, 0.5441, 0.8508], ["O", 0.0793, 0.7168, 0.723], ["O", 0.3301, 0.164, 0.967], ["Ba", 0.9536, 0.8653, 0.8266], ["O", 0.1769, 0.6257, 0.6687], ["O", 0.9901, 0.4387, 0.8154], ["O", 0.7953, 0.6849, 0.7098], ["O", 0.9165, 0.37, 0.8779], ["Ba", 0.3035, 0.8293, 0.9199], ["Ga", 0.4035, 0.8062, 0.7918], ["Ga", 0.167, 0.7716, 0.7582], ["O", 0.4403, 0.393, 0.8374], ["Ba", 0.9997, 0.1043, 0.9096], ["O", 0.6753, 0.8379, 0.6178], ["Ga", 0.1282, 0.3063, 0.7312], ["Ga", 0.7216, 0.9548, 0.7644], ["O", 0.4447, 0.9859, 0.8018], ["Ga", 0.0541, 0.6566, 0.6434], ["O", 0.1709, 0.3454, 0.6156], ["O", 0.3227, 0.6664, 0.966], ["O", 0.0081, 0.0026, 0.9652], ["O", 0.0158, 0.2722, 0.6668]]}, "structure_after_r2scan": {"lattice_angstrom": [[9.228, 5.328, 0.0], [-9.228, 5.328, 0.0], [0.0, 0.0, 46.957]], "sites_fractional": [["Si", 0.998, 0.4992, 0.5838], ["Si", 0.1659, 0.83, 0.5833], ["Si", 0.0003, 0.0059, 0.584], ["Si", 0.169, 0.3372, 0.5811], ["Si", 0.3398, 0.67, 0.5855], ["Si", 0.3311, 0.1645, 0.5846], ["Si", 0.4982, 0.4987, 0.5829], ["Si", 0.6683, 0.8341, 0.5832], ["Si", 0.4976, 0.9994, 0.5841], ["Si", 0.6642, 0.334, 0.5832], ["Si", 0.8285, 0.6629, 0.5848], ["Si", 0.8293, 0.1662, 0.5817], ["C", 0.1683, 0.6651, 0.5711], ["C", 0.3308, 0.9983, 0.5704], ["C", 0.1677, 0.1677, 0.5699], ["C", 0.3353, 0.5038, 0.57], ["C", 0.5017, 0.8356, 0.5705], ["C", 0.4968, 0.3311, 0.5701], ["C", 0.6661, 0.6659, 0.5702], ["C", 0.8333, 0.0005, 0.5696], ["C", 0.663, 0.1667, 0.5704], ["C", 0.8322, 0.5003, 0.5702], ["C", 0.9978, 0.8334, 0.5725], ["C", 0.9985, 0.3339, 0.5695], ["Si", 0.1675, 0.6661, 0.5305], ["Si", 0.3329, 0.9996, 0.5302], ["Si", 0.167, 0.1664, 0.5299], ["Si", 0.334, 0.5013, 0.5299], ["Si", 0.5, 0.8335, 0.5303], ["Si", 0.4989, 0.3324, 0.5301], ["Si", 0.6667, 0.6662, 0.5301], ["Si", 0.8334, 0.9998, 0.5298], ["Si", 0.6656, 0.1664, 0.53], ["Si", 0.8329, 0.5001, 0.5301], ["Si", 0.999, 0.8331, 0.5307], ["Si", 0.9995, 0.3336, 0.5297], ["C", 0.1667, 0.5, 0.5167], ["C", 0.3333, 0.8333, 0.5167], ["C", 0.1667, 1.0, 0.5167], ["C", 0.3333, 0.3333, 0.5167], ["C", 0.5, 0.6667, 0.5167], ["C", 0.5, 0.1667, 0.5167], ["C", 0.6667, 0.5, 0.5167], ["C", 0.8333, 0.8333, 0.5167], ["C", 0.6667, 1.0, 0.5167], ["C", 0.8333, 0.3333, 0.5167], ["C", 0.0, 0.6667, 0.5167], ["C", 0.0, 0.1667, 0.5167], ["Si", 0.1667, 0.5, 0.4764], ["Si", 0.3333, 0.8333, 0.4764], ["Si", 0.1667, 1.0, 0.4764], ["Si", 0.3333, 0.3333, 0.4764], ["Si", 0.5, 0.6667, 0.4764], ["Si", 0.5, 0.1667, 0.4764], ["Si", 0.6667, 0.5, 0.4764], ["Si", 0.8333, 0.8333, 0.4764], ["Si", 0.6667, 1.0, 0.4764], ["Si", 0.8333, 0.3333, 0.4764], ["Si", 0.0, 0.6667, 0.4764], ["Si", 0.0, 0.1667, 0.4764], ["C", 0.1667, 0.6667, 0.4629], ["C", 0.3333, 0.0, 0.4629], ["C", 0.1667, 0.1667, 0.4629], ["C", 0.3333, 0.5, 0.4629], ["C", 0.5, 0.8333, 0.4629], ["C", 0.5, 0.3333, 0.4629], ["C", 0.6667, 0.6667, 0.4629], ["C", 0.8333, 0.0, 0.4629], ["C", 0.6667, 0.1667, 0.4629], ["C", 0.8333, 0.5, 0.4629], ["C", 0.0, 0.8333, 0.4629], ["C", 0.0, 0.3333, 0.4629], ["Si", 0.1667, 0.6667, 0.4227], ["Si", 0.3333, 0.0, 0.4227], ["Si", 0.1667, 0.1667, 0.4227], ["Si", 0.3333, 0.5, 0.4227], ["Si", 0.5, 0.8333, 0.4227], ["Si", 0.5, 0.3333, 0.4227], ["Si", 0.6667, 0.6667, 0.4227], ["Si", 0.8333, 0.0, 0.4227], ["Si", 0.6667, 0.1667, 0.4227], ["Si", 0.8333, 0.5, 0.4227], ["Si", 0.0, 0.8333, 0.4227], ["Si", 0.0, 0.3333, 0.4227], ["C", 1.0, 0.5, 0.4095], ["C", 0.1667, 0.8333, 0.4095], ["C", 0.0, 0.0, 0.4095], ["C", 0.1667, 0.3333, 0.4095], ["C", 0.3333, 0.6667, 0.4095], ["C", 0.3333, 0.1667, 0.4095], ["C", 0.5, 0.5, 0.4095], ["C", 0.6667, 0.8333, 0.4095], ["C", 0.5, 1.0, 0.4095], ["C", 0.6667, 0.3333, 0.4095], ["C", 0.8333, 0.6667, 0.4095], ["C", 0.8333, 0.1667, 0.4095], ["Si", 1.0, 0.5, 0.3691], ["Si", 0.1667, 0.8333, 0.3691], ["Si", 0.0, 0.0, 0.3691], ["Si", 0.1667, 0.3333, 0.3691], ["Si", 0.3333, 0.6667, 0.3691], ["Si", 0.3333, 0.1667, 0.3691], ["Si", 0.5, 0.5, 0.3691], ["Si", 0.6667, 0.8333, 0.3691], ["Si", 0.5, 1.0, 0.3691], ["Si", 0.6667, 0.3333, 0.3691], ["Si", 0.8333, 0.6667, 0.3691], ["Si", 0.8333, 0.1667, 0.3691], ["C", 0.1667, 0.6667, 0.3557], ["C", 0.3333, 0.0, 0.3557], ["C", 0.1667, 0.1667, 0.3557], ["C", 0.3333, 0.5, 0.3557], ["C", 0.5, 0.8333, 0.3557], ["C", 0.5, 0.3333, 0.3557], ["C", 0.6667, 0.6667, 0.3557], ["C", 0.8333, 0.0, 0.3557], ["C", 0.6667, 0.1667, 0.3557], ["C", 0.8333, 0.5, 0.3557], ["C", 0.0, 0.8333, 0.3557], ["C", 0.0, 0.3333, 0.3557], ["H", 0.1667, 0.6667, 0.3329], ["H", 0.3333, 0.0, 0.3329], ["H", 0.1667, 0.1667, 0.3329], ["H", 0.3333, 0.5, 0.3329], ["H", 0.5, 0.8333, 0.3329], ["H", 0.5, 0.3333, 0.3329], ["H", 0.6667, 0.6667, 0.3329], ["H", 0.8333, 0.0, 0.3329], ["H", 0.6667, 0.1667, 0.3329], ["H", 0.8333, 0.5, 0.3329], ["H", 0.0, 0.8333, 0.3329], ["H", 0.0, 0.3333, 0.3329], ["Si", 0.0025, 0.4987, 0.0018], ["Si", 0.1669, 0.8308, 0.0011], ["Si", 0.9996, 0.9998, 0.9997], ["Si", 0.1662, 0.3309, 0.9994], ["Si", 0.3341, 0.6667, 0.0003], ["Si", 0.3346, 0.1661, 0.0014], ["Si", 0.4977, 0.4973, 0.0009], ["Si", 0.6672, 0.8338, 0.0006], ["Si", 0.4996, 0.9988, 0.9982], ["Si", 0.6703, 0.3368, 0.9986], ["Si", 0.8348, 0.6677, 0.0023], ["Si", 0.8292, 0.1624, 0.9967], ["C", 0.1674, 0.6657, 0.0142], ["C", 0.3346, 0.9984, 0.0135], ["C", 0.1666, 0.1662, 0.0134], ["C", 0.332, 0.4983, 0.0134], ["C", 0.5005, 0.834, 0.013], ["C", 0.5024, 0.3329, 0.0132], ["C", 0.6662, 0.6658, 0.014], ["C", 0.8339, 0.0012, 0.0126], ["C", 0.6664, 0.1672, 0.0115], ["C", 0.8357, 0.5004, 0.0137], ["C", 0.0008, 0.8341, 0.0139], ["C", 0.9974, 0.3285, 0.0124], ["Si", 0.1669, 0.6666, 0.054], ["Si", 0.334, 0.9995, 0.0536], ["Si", 0.1662, 0.1667, 0.0535], ["Si", 0.3328, 0.4994, 0.0535], ["Si", 0.4999, 0.8336, 0.0533], ["Si", 0.5007, 0.333, 0.0536], ["Si", 0.6663, 0.6666, 0.054], ["Si", 0.8337, 0.0008, 0.0531], ["Si", 0.6666, 0.1667, 0.0526], ["Si", 0.8335, 0.4996, 0.0539], ["Si", 0.0002, 0.8338, 0.0539], ["Si", 0.9989, 0.3314, 0.0531], ["C", 0.1667, 0.5, 0.0669], ["C", 0.3333, 0.8333, 0.0669], ["C", 0.1667, 1.0, 0.0669], ["C", 0.3333, 0.3333, 0.0669], ["C", 0.5, 0.6667, 0.0669], ["C", 0.5, 0.1667, 0.0669], ["C", 0.6667, 0.5, 0.0669], ["C", 0.8333, 0.8333, 0.0669], ["C", 0.6667, 1.0, 0.0669], ["C", 0.8333, 0.3333, 0.0669], ["C", 0.0, 0.6667, 0.0669], ["C", 0.0, 0.1667, 0.0669], ["Si", 0.1667, 0.5, 0.1072], ["Si", 0.3333, 0.8333, 0.1072], ["Si", 0.1667, 1.0, 0.1072], ["Si", 0.3333, 0.3333, 0.1072], ["Si", 0.5, 0.6667, 0.1072], ["Si", 0.5, 0.1667, 0.1072], ["Si", 0.6667, 0.5, 0.1072], ["Si", 0.8333, 0.8333, 0.1072], ["Si", 0.6667, 1.0, 0.1072], ["Si", 0.8333, 0.3333, 0.1072], ["Si", 0.0, 0.6667, 0.1072], ["Si", 0.0, 0.1667, 0.1072], ["C", 0.1667, 0.6667, 0.1207], ["C", 0.3333, 0.0, 0.1207], ["C", 0.1667, 0.1667, 0.1207], ["C", 0.3333, 0.5, 0.1207], ["C", 0.5, 0.8333, 0.1207], ["C", 0.5, 0.3333, 0.1207], ["C", 0.6667, 0.6667, 0.1207], ["C", 0.8333, 0.0, 0.1207], ["C", 0.6667, 0.1667, 0.1207], ["C", 0.8333, 0.5, 0.1207], ["C", 0.0, 0.8333, 0.1207], ["C", 0.0, 0.3333, 0.1207], ["Si", 0.1667, 0.6667, 0.1609], ["Si", 0.3333, 0.0, 0.1609], ["Si", 0.1667, 0.1667, 0.1609], ["Si", 0.3333, 0.5, 0.1609], ["Si", 0.5, 0.8333, 0.1609], ["Si", 0.5, 0.3333, 0.1609], ["Si", 0.6667, 0.6667, 0.1609], ["Si", 0.8333, 0.0, 0.1609], ["Si", 0.6667, 0.1667, 0.1609], ["Si", 0.8333, 0.5, 0.1609], ["Si", 0.0, 0.8333, 0.1609], ["Si", 0.0, 0.3333, 0.1609], ["C", 1.0, 0.5, 0.1742], ["C", 0.1667, 0.8333, 0.1742], ["C", 0.0, 0.0, 0.1742], ["C", 0.1667, 0.3333, 0.1742], ["C", 0.3333, 0.6667, 0.1742], ["C", 0.3333, 0.1667, 0.1742], ["C", 0.5, 0.5, 0.1742], ["C", 0.6667, 0.8333, 0.1742], ["C", 0.5, 1.0, 0.1742], ["C", 0.6667, 0.3333, 0.1742], ["C", 0.8333, 0.6667, 0.1742], ["C", 0.8333, 0.1667, 0.1742], ["Si", 1.0, 0.5, 0.2145], ["Si", 0.1667, 0.8333, 0.2145], ["Si", 0.0, 0.0, 0.2145], ["Si", 0.1667, 0.3333, 0.2145], ["Si", 0.3333, 0.6667, 0.2145], ["Si", 0.3333, 0.1667, 0.2145], ["Si", 0.5, 0.5, 0.2145], ["Si", 0.6667, 0.8333, 0.2145], ["Si", 0.5, 1.0, 0.2145], ["Si", 0.6667, 0.3333, 0.2145], ["Si", 0.8333, 0.6667, 0.2145], ["Si", 0.8333, 0.1667, 0.2145], ["C", 0.1667, 0.6667, 0.2279], ["C", 0.3333, 0.0, 0.2279], ["C", 0.1667, 0.1667, 0.2279], ["C", 0.3333, 0.5, 0.2279], ["C", 0.5, 0.8333, 0.2279], ["C", 0.5, 0.3333, 0.2279], ["C", 0.6667, 0.6667, 0.2279], ["C", 0.8333, 0.0, 0.2279], ["C", 0.6667, 0.1667, 0.2279], ["C", 0.8333, 0.5, 0.2279], ["C", 0.0, 0.8333, 0.2279], ["C", 0.0, 0.3333, 0.2279], ["H", 0.1667, 0.6667, 0.2507], ["H", 0.3333, 0.0, 0.2507], ["H", 0.1667, 0.1667, 0.2507], ["H", 0.3333, 0.5, 0.2507], ["H", 0.5, 0.8333, 0.2507], ["H", 0.5, 0.3333, 0.2507], ["H", 0.6667, 0.6667, 0.2507], ["H", 0.8333, 0.0, 0.2507], ["H", 0.6667, 0.1667, 0.2507], ["H", 0.8333, 0.5, 0.2507], ["H", 0.0, 0.8333, 0.2507], ["H", 0.0, 0.3333, 0.2507], ["Ga", 0.1733, 0.4972, 0.9487], ["Ga", 0.9008, 0.2742, 0.8411], ["O", 0.3815, 0.7931, 0.7087], ["O", 0.2405, 0.95, 0.7568], ["Ga", 0.858, 0.5188, 0.9485], ["O", 0.4991, 0.4943, 0.6177], ["O", 0.8844, 0.4481, 0.6837], ["O", 0.4763, 0.5484, 0.729], ["Ga", 0.1706, 0.9962, 0.9514], ["Ga", 0.9999, 0.199, 0.631], ["Ga", 0.6769, 0.7778, 0.8941], ["O", 0.2943, 0.6564, 0.8213], ["Ga", 0.875, 0.5501, 0.7139], ["Ba", 0.7191, 0.3747, 0.7969], ["Ga", 0.7823, 0.2344, 0.7371], ["O", 0.8158, 0.1491, 0.9614], ["O", 0.3305, 0.9736, 0.675], ["O", 0.5767, 0.7956, 0.7886], ["Ga", 0.6462, 0.4865, 0.6365], ["O", 0.2936, 0.6745, 0.7608], ["O", 0.0382, 0.7628, 0.6702], ["O", 0.6706, 0.8286, 0.9659], ["O", 0.1327, 0.2868, 0.7704], ["O", 0.6962, 0.1851, 0.8439], ["Ba", 0.6963, 0.2048, 0.6584], ["O", 0.5864, 0.4308, 0.6742], ["O", 0.6563, 0.6271, 0.9155], ["O", 0.6208, 0.9087, 0.9095], ["Ga", 0.6608, 0.6664, 0.9522], ["O", 0.4989, 0.9936, 0.963], ["Ga", 0.2894, 0.2019, 0.8453], ["O", 0.4559, 0.2446, 0.7751], ["Ga", 0.3463, 0.0602, 0.7888], ["O", 0.659, 0.3403, 0.6181], ["O", 0.1633, 0.3354, 0.9642], ["O", 0.2034, 0.4621, 0.7116], ["O", 0.487, 0.998, 0.6192], ["O", 0.9911, 0.4989, 0.6185], ["O", 0.9424, 0.5984, 0.9157], ["Ga", 0.5788, 0.9293, 0.7047], ["O", 0.7832, 0.1369, 0.7713], ["Ga", 0.209, 0.7803, 0.6892], ["Ba", 0.4233, 0.4707, 0.7847], ["Ba", 0.8572, 0.8533, 0.6585], ["O", 0.62, 0.1118, 0.7165], ["O", 0.2086, 0.0214, 0.9145], ["O", 0.7838, 0.4079, 0.7422], ["Ga", 0.1009, 0.6109, 0.8198], ["O", 0.8273, 0.6611, 0.9666], ["O", 0.2334, 0.0606, 0.82], ["Ga", 0.6045, 0.5868, 0.6989], ["Ga", 0.3558, 0.6279, 0.7259], ["O", 0.1656, 0.8331, 0.9661], ["O", 0.0608, 0.7014, 0.7911], ["Ba", 0.6452, 0.9237, 0.8393], ["O", 0.7234, 0.5982, 0.8186], ["O", 0.8379, 0.8987, 0.8737], ["O", 0.8945, 0.9644, 0.7783], ["Ga", 0.9634, 0.1616, 0.7879], ["Ga", 0.9238, 0.5363, 0.8802], ["Ba", 0.315, 0.404, 0.66], ["Ga", 0.3243, 0.9914, 0.6365], ["O", 0.5557, 0.6526, 0.8645], ["O", 0.9455, 0.2666, 0.7195], ["O", 0.3251, 0.1494, 0.6198], ["O", 0.0063, 0.5002, 0.9661], ["O", 0.175, 0.1671, 0.7144], ["Ga", 0.7019, 0.2569, 0.8796], ["Ga", 0.6534, 0.0485, 0.9379], ["O", 0.9373, 0.1368, 0.8269], ["O", 0.1718, 0.8241, 0.619], ["O", 0.5497, 0.6637, 0.6696], ["O", 0.0006, 0.0296, 0.6191], ["O", 0.2121, 0.2379, 0.8749], ["O", 0.0478, 0.6598, 0.854], ["Ga", 0.5246, 0.7843, 0.6428], ["O", 0.6157, 0.1682, 0.912], ["O", 0.5046, 0.5005, 0.9661], ["O", 0.8295, 0.1683, 0.6165], ["O", 0.2025, 0.5427, 0.9121], ["Ba", 0.9961, 0.9159, 0.7322], ["O", 0.6896, 0.3618, 0.9634], ["Ga", 0.0395, 0.4188, 0.6876], ["O", 0.8155, 0.6485, 0.6208], ["Ba", 0.4651, 0.308, 0.9243], ["O", 0.6213, 0.9402, 0.6671], ["O", 0.7124, 0.4397, 0.8727], ["O", 0.6922, 0.8836, 0.7272], ["Ba", 0.2727, 0.4994, 0.8665], ["O", 0.3611, 0.6783, 0.6204], ["Ba", 0.4239, 0.1897, 0.72], ["Ga", 0.6193, 0.5283, 0.8506], ["O", 0.0749, 0.6955, 0.7234], ["O", 0.33, 0.1602, 0.9668], ["Ba", 0.9584, 0.8454, 0.8276], ["O", 0.1705, 0.608, 0.6688], ["O", 0.9813, 0.4153, 0.8148], ["O", 0.791, 0.664, 0.7109], ["O", 0.9141, 0.3483, 0.8784], ["Ba", 0.3043, 0.8222, 0.9208], ["Ga", 0.3992, 0.7844, 0.7923], ["Ga", 0.1661, 0.7508, 0.7582], ["O", 0.4479, 0.373, 0.8363], ["Ba", 0.0015, 0.0966, 0.9098], ["O", 0.676, 0.8344, 0.6178], ["Ga", 0.1185, 0.2824, 0.7309], ["Ga", 0.7147, 0.9299, 0.7647], ["O", 0.4416, 0.9659, 0.801], ["Ga", 0.055, 0.6472, 0.6431], ["O", 0.168, 0.3398, 0.6156], ["O", 0.3213, 0.6614, 0.9657], ["O", 0.009, 0.9986, 0.9647], ["O", 0.0168, 0.2596, 0.6669]]}, "definitions": "The barrier for holes is the channel's valence edge less the insulator's, and that for electrons is the insulator's conduction edge less the channel's. By our own rule, the glass's valence edge passes over one filled level for every 20 anions, which in oxides usually puts it 0.2 to 0.7 eV under the highest, and with nitrogen can put it further. Its conduction edge passes over up to as many empty levels that are spread over fewer than ten atoms.", "run_times": ["r²SCAN and HSE06 on the channel's crystal (8 atoms): 8 s on 16 vCPUs (Intel Xeon).", "melt, quench and vibrations of the glass with PET-MAD, 6 runs (113 atoms): 2,467 to 2,678 s each on 4 vCPUs (AMD EPYC).", "r²SCAN relaxation of the glass in the DFT code, 6 runs (113 atoms): 236 to 598 s each on 16 vCPUs (AMD EPYC, Intel Xeon).", "levels of the glass in the DFT code, once with HSE06 and twice with dielectric-dependent PBE0, 6 runs (113 atoms): 511 to 1,018 s each on 16 vCPUs (AMD EPYC, Intel Xeon).", "melt and quench of the insulator on the channel with PET-MAD, 10 runs (281 atoms): 653 to 2,136 s each on 16 vCPUs (AMD EPYC, Intel Xeon).", "r²SCAN relaxation of the stack in the DFT code, 10 runs (377 atoms): 212 to 512 s each on 16 vCPUs (Intel Xeon)."]}